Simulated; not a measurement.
{"formula": "Cu2ZnSnS4", "space_group": "I-42m", "property": "point defect", "of": {"defect": "interstitial H"}, "method": {"name": "r²SCAN supercell at one k-point, searched from several starting structures in PBEsol, corrected for its size, and set against HSE06's band edges", "program": "VASP 6.6.1, with our DFT code for the band edges and the permittivity, and pydefect 0.10.1 for the correction", "known_error": "Hydrogen's levels were 0.07 eV from measured ones on average in eight semiconductors; formation energies were 0.5 eV off for Schottky and Frenkel pairs, nearly all in halides, and a like calculation of neutral oxygen vacancies was 0.8 eV off."}, "notes": ["H₂ is taken as no richer than at 1000 K and 1 bar, and all else is at 0 K. Steam and hydrogen's other gaseous compounds are counted only as solids at 0 K, so in a crystal that hydrogen reduces easily the true formation energy is higher.", "The remaining notes are on the crystal's structure and ground state.", "r²SCAN puts Cu's and Ag's filled d levels too high, so such a compound's gap is typically 0.6 to 1.1 eV too narrow, and can close."], "caution": "Some of these results are doubtful; see the notes after them.", "values": {"host_band_gap_eV": 1.16, "stable_charges": [1, -1], "further_charges_may_be_stable": true, "transition_levels": [{"charges": "+1/-1", "above_valence_band_eV": 1.06, "below_conduction_band_eV": 0.1}], "formation_energy_with_fermi_level_at_valence_band_top_eV": {"+1": 0.94, "-1": 3.06}, "formation_energy_with_fermi_level_in_mid_gap_eV": 1.52, "growth_for_these_energies": {"favours_the_defect": "most", "chemical_potentials_from_elements_at_0_K_eV": {"H": -0.71}, "in_equilibrium_with": ["H₂ gas at 1000 K and 1 bar"]}}, "structure": {"cell": {"a": 5.404, "c": 10.855}, "sites": [["Cu", "4d", 0, 0.5, 0.25], ["Zn", "2a", 0, 0, 0], ["Sn", "2b", 0, 0, 0.5], ["S", "8i", 0.2424, 0.2424, 0.1328]], "relaxed_in": "r²SCAN", "starting_structure": "a calculated one from the Materials Project"}, "ground_state": {"method": "r²SCAN", "program": "our DFT code", "energy_above_hull_meV_per_atom": 5, "magnetic_order": "none"}, "notes_on_the_results": {"notes": ["Charges from +1 to −1 were calculated, in a supercell of 48 atoms whose images lie 10.1 Å apart. There, at one mean-value k-point, away from Γ, VASP relaxed eleven defect structures with PBEsol, and then, with r²SCAN, the best at each charge that the defect held. A relaxation stops, often at its first step in the second functional, once it is predicted to gain under 4 meV more in the first or 8 meV in the second, and that gain is counted. One that runs out of steps may have up to 50 meV left. The size correction (after Kumagai and Oba) uses a static permittivity of 10.5 to 11.2 by axis, from our DFT code's perturbation theory with r²SCAN. That functional gives this crystal a direct gap of only 0.33 eV, so the permittivity is a rough one, from a coarse k-mesh that avoids the points of high symmetry.", "Aligned by the mean electrostatic potential, HSE06's valence-band top lies 0.68 eV below r²SCAN's, and its conduction-band bottom 0.12 eV above r²SCAN's, whose gap is 0.35 eV with the supercell's settings. These values leave out spin–orbit coupling, which hardly changes the ground state's gap. Unless it is said below, a deep level stays put while those edges move, so its depth changes by that edge's shift.", "The level (+1/−1) is where those two charges cross, but the charge 0 may be stable between them, since the search for a trapped electron found only one that has at most a quarter of its orbital on any one atom, and whose depth this method can't give. The charge of −1 may not be stable at all, since the state at a charge of 0 may lie lower.", "At a charge of +1, it has 1 S at 1.39 Å. At a charge of −1, it has 1 Sn at 1.79 Å.", "These further numbers aren't settled. By r²SCAN's own states, at +1, 0 and −1, (+1/0) lies 0.15 eV inside the conduction band. At a charge of 0 the search for a trapped electron found one that is bound by 0.01 eV, but only 23% of it lies on its leading atom. The distortion that traps the electron costs 0.32 eV, so that its light would peak at 0.83 eV.", "The level (+1/−1) lies so near the conduction-band bottom that the charge −1 may not be stable. Only its likeliest places were calculated, so a lower one may have been missed. Only the nearest neighbours are listed, so longer bonds may be left out.", "Another form of this crystal is 3 meV per atom lower, so this one may be unstable to a distortion that this supercell can't hold."]}, "run_times": {"this_property": ["Our DFT code, HSE06 single point with band energies (8 atoms, 5×5×5 k-mesh, bands at 1 k-point): 46 s on 16 vCPUs (AMD EPYC).", "Our DFT code, r²SCAN single point with band energies (8 atoms, 147 k-points, bands at 4 k-points): 7 s on 4 vCPUs (AMD EPYC).", "Our DFT code, r²SCAN DFPT permittivity and Born charges with their ground state (8 atoms, 75 k-points): 5.6 min on 4 vCPUs (AMD EPYC).", "Our DFT code, r²SCAN DFPT Γ-point phonons with their ground state (8 atoms, 75 k-points): 5.6 min on 16 vCPUs (AMD EPYC).", "pydefect, finite-size charge corrections, 15 runs: 2 to 3 s each on 4 vCPUs (AMD EPYC), summing to 32 s.", "Its runs, timed or not, include those on the perfect crystal, and any on an element, but not those behind its hull of competing phases."]}}